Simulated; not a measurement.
{"formula": "Sc5SiSe4", "space_group": "I4/m", "property": "phonon-limited electrical resistivity", "method": {"name": "Harmonic phonons and their coupling to the electrons by linear response in r²SCAN, without spin–orbit coupling, and then the Boltzmann equation, whose result our own script scales to the converged plasma energy", "program": "dft", "known_error": "In our tests it gave 0.35 to 1.6 times the measured resistivities of 37 compounds, and typically 0.85 times."}, "notes": ["The mesh of phonons stands for a supercell 16 Å wide. The electrons' smearing of 0.4 eV, with which the phonons were calculated, can hide a weak charge-density wave. For the sums over the Fermi surface, the phonons and their coupling were interpolated onto a much denser mesh.", "The resistivity that is given without an axis is the inverse of the conductivity's mean over directions, the mean free path is a mean too, and the plasma energy a root mean square.", "In our tests on 20 superconductors, λ in r²SCAN was typically 1.5 times the value inferred from experiment."], "caution": "Some of these results are doubtful; see the notes after them.", "values": {"resistivity_300K_microohm_cm": 28, "resistivity_by_axis_300K_microohm_cm": {"a": 33, "c": 21}, "resistivity_rise_300K_percent_per_K": 0.37, "resistivity_77K_microohm_cm": 3.6, "resistivity_of_8nm_wire_along_best_of_three_axes_300K_microohm_cm": 31, "current_weighted_mean_free_path_300K_nm": 6.0, "drude_lifetime_300K_fs": 11, "electronic_thermal_conductivity_by_wiedemann_franz_300K_W_per_m_K": 26, "plasma_energy_eV": 4.1, "plasma_energy_by_axis_eV": {"a": 3.7, "c": 4.8}, "root_mean_square_fermi_speed_1e6_m_per_s": 0.51, "states_of_both_spins_at_fermi_level_per_eV_per_atom": 0.5, "electron_phonon_coupling_lambda": 0.34, "transport_electron_phonon_coupling": 0.42, "phonon_energy_below_which_half_of_the_transport_coupling_lies_meV": 21, "phonon_energy_below_which_half_of_the_resistivity_at_77K_lies_meV": 18}, "structure": {"cell": {"a": 8.669, "c": 5.45}, "sites": [["Sc", "2a", 0, 0, 0], ["Sc", "8h", 0.2149, 0.4056, 0], ["Si", "2b", 0, 0, 0.5], ["Se", "8h", 0.0971, 0.6974, 0]], "relaxed_in": "r²SCAN", "starting_structure": "a calculated one from the Alexandria database"}, "ground_state": {"method": "r²SCAN", "program": "dft", "energy_above_hull_meV_per_atom": 4, "magnetic_order": "none"}, "notes_on_the_results": {"notes": ["In μΩ cm, the resistivity is 1207 times the transport coupling, λ_tr, over the square of the plasma energy in eV, times 0.94 for how fully 300 K excites the phonons, and times 0.98 for the rest: the current favours the states that scatter least, and the bands change within kT of the Fermi level. The rise with temperature and the value at 77 K are by Ziman's formula, which at 77 K lay 10 to 80% above the full Boltzmann equation in our tests.", "The wire is a square one along c, the best of three directions at right angles, whose walls scatter every electron diffusely. Wires in other directions may differ: in our two tests on cubic metals, they gave up to 7% more in NiAl, and about twice as much in ReO₃.", "The mean free path isn't scaled to the converged plasma energy, and its convergence with the mesh for the Fermi surface wasn't checked. With an eighth of the points on the mesh for the Fermi surface, the resistivity comes out 1% lower, and the wire's differs by 1%. The full mesh's density of states is within 3% of the converged one. The phonons' own mesh wasn't refined. The phonons were calculated directly at none of the wavevectors that would double the primitive cell, so an instability there could be missed."]}, "run_times": {"this_property": ["r²SCAN single point, 2 runs (10 atoms): 5 s (45 k-points) and 13 s (500 k-points) on 4 vCPUs.", "r²SCAN relaxation (10 atoms, 180 k-points, 2 steps): 16 s on 4 vCPUs (Intel Xeon 6975P-C).", "r²SCAN DFPT electron–phonon coupling with its ground state, Boltzmann resistivity and Eliashberg equations (10 atoms, 6×6×6 k-mesh, 3×3×3 q-mesh, 16×16×16 fine k- and q-mesh): 17 min on 60 vCPUs (AMD EPYC).", "Together these used 17 vCPU-hours."]}}